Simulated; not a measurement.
{"formula": "CrNb2O6", "space_group": "P4_2/mnm", "property": "refractive index and optical absorption", "method": {"name": "r²SCAN+U by independent particles, moved to HSE06's gap, without excitons, local fields, phonons or spin–orbit coupling", "program": "dft", "known_error": "We have no test on magnets, and in our tests on 54 other crystals with direct gaps over 1.2 eV, it missed the refractive index measured below the gap by 3% on average."}, "notes": ["The onsets share the error of HSE06's gap. In our tests on 44 magnetic insulators of 3d metals, HSE06 missed the measured gap, mostly an edge of absorption, by 0.7 eV on average, and was usually too wide.", "The remaining notes are on the crystal's structure and ground state.", "In our tests on oxides, the gap in r²SCAN with a U missed measured ones by 0.5 eV on average, and was about as often too wide as too narrow.", "r²SCAN+U can choose the wrong magnetic order, or give one to a crystal that really has none."], "caution": "Some of these results are doubtful; see the notes after them.", "values": {"refractive_index_at_long_wavelengths": 2.74, "electronic_permittivity": 7.51, "refractive_index_at_589_nm": 2.97, "refractive_index_at_589_nm_by_polarisation": {"across c": 2.58, "along c": 3.61}, "birefringence_at_long_wavelengths": 0.472, "birefringence_at_589_nm": 1.025, "abbe_number": null, "onset_of_direct_absorption_at_1_per_μm_eV": 1.27, "onset_above_band_gap_eV": 0.26, "onset_of_direct_absorption_at_10_per_μm_eV": 1.91, "direct_absorption_at_589_nm_per_μm": 9.3, "efficiency_of_an_ideal_solar_cell_0.5_μm_thick_by_direct_absorption_percent": 24.5}, "structure": {"cell": {"a": 4.702, "c": 9.088}, "sites": [["Cr", "2a", 0, 0, 0], ["Nb", "4e", 0, 0, 0.3388], ["O", "4f", 0.2943, 0.2943, 0], ["O", "8j", 0.3014, 0.3014, 0.3341]], "relaxed_in": "r²SCAN+U (U = 1 eV on Cr)", "starting_structure": "a calculated one from the Open Quantum Materials Database"}, "ground_state": {"method": "r²SCAN+U", "program": "dft", "energy_above_hull_meV_per_atom": 4, "magnetic_order": "antiferromagnetic"}, "notes_on_the_results": {"notes": ["Every transition is moved up by 0.78 eV, which makes the least direct gap 1.03 eV, as in HSE06. That is also its band gap, to within 0.02 eV.", "The transition across r²SCAN+U's least direct gap is forbidden or nearly so: its Kane energy 2|p|²/m is under 0.01 eV. No transition at that point up to 3.0 eV higher has a mean Kane energy of 1 eV.", "Up to 8 eV, the mean ε₂, smoothed by 0.1 eV, has peaks of 7.4 at 2.5 eV, 3.3 at 3.7 eV, 6.7 at 5.2 eV and 6.7 at 6.2 eV.", "Light of 589 nm lies above the direct gap, so the index there is the real part of a complex one, which we haven't tested and which can change fast with the wavelength. The mean index doesn't rise from 656 nm to 486, where it is 3.19 and 2.89, so it has no Abbe number.", "Sunlight (AM1.5G) offers 47.3 mA/cm² above the band gap of 1.02 eV, of which a film 500 nm thick on a mirror, with no reflection at its front, absorbs 37.0. With only the radiative loss of a perfect absorber with that gap, a film's efficiency would be 24.5%. That is as uncertain as the absorption near the edge.", "The shift exceeds the gap that it corrects, so the strength of the absorption near the edge is uncertain. Where that absorption is strong, the index is uncertain too, even at long wavelengths. In a magnet one shift for all transitions is crude, and those within an ion's own shell, which colour many such crystals, are missing. Its magnetic order, with its orbitals, has less symmetry than the given structure, and so adds to any difference between polarisations. Domains, or warmth, would average that part out.", "HSE06 can hold up moments and open a false gap in a compound of a 4d or 5d metal that is really a metal, as many ruthenates and molybdates are."]}, "run_times": {"this_property": ["HSE06 single point with band energies (36 atoms, 36 k-points, bands at 6 k-points, spin-polarised): 2.4 min on 32 vCPUs (AMD EPYC).", "r²SCAN+U single point with independent-particle optics, 2 runs (36 atoms, 256 k-points, spin-polarised): 3.9 min (1 k-point for the optics, 101 empty bands) and 55 min (154 empty bands, k·p interpolation between the k-points) on 16 vCPUs (AMD EPYC).", "Together these used 17 vCPU-hours."]}}